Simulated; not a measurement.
{"formula": "Pd7Cu4Sn", "space_group": "P-3m1", "property": "optical response and colour of a metal", "method": {"name": "r²SCAN", "program": "dft", "known_error": "In our tests on 21 metals, its reflectance near 633 nm missed the measured one by 4 percentage points in the median, but by 19 to 28 in copper, TiN and AuAl₂, and in an earlier test by 38 in VN."}, "notes": ["The spectrum is that of independent particles, without local fields or spin–orbit coupling. The free electrons' damping isn't calculated, but taken as 0.1 eV. The transitions between bands are smeared by 0.1 eV, and their lifetimes, which would smooth peaks and dips, are left out.", "A reflectance is a flat surface's at normal incidence, and the colour is that of its mirror reflection in daylight. They and ε are means over polarisations. The film is free-standing and has that mean ε, and the sunlight is AM1.5G. The sphere is far smaller than the wavelength, and a value for a range is a mean over photon energy.", "r²SCAN puts the filled d bands of Cu too high, so any transitions from them begin too low, in a true metal by some tenths of an eV.", "The lowest plasmon is taken as the first energy at which ε₁ rises through zero with an ε₂ under 2, or under 5 if that zero is sharp."], "values": {"unscreened_plasma_energy_of_free_electrons_eV": 5.22, "least_unscreened_plasma_energy_over_polarisations_eV": 5.02, "polarisation_of_plasmon_and_onset": "along c", "lowest_plasmon_eV": null, "interband_onset_eV": null, "reflectance_percent": {"450 nm": 54, "550 nm": 60, "633 nm": 64, "650 nm": 65}, "permittivity_at_633_nm": {"ε1": -9.5, "ε2": 15}, "interband_ε2": {"0.5 eV": 55, "0.75 eV": 38, "1 eV": 32, "1.25 eV": 27, "1.5 eV": 21, "2 eV": 15, "3 eV": 9.0, "5 eV": 5.4}, "plasmonic_quality_−ε1/ε2_at_633_nm": 0.62, "colour_CIELAB": {"L*": 82, "a*": 1, "b*": 6, "C*": 6}, "sunlight_absorbed_by_an_opaque_piece_percent": 33, "daylight_through_a_10_nm_film_percent": 30, "width_of_hyperbolic_range_eV": 0.0, "absorption_of_a_small_sphere_in_water_um2_per_um3": {"400 to 700 nm": 22, "700 to 1350 nm": 4.7}, "mean_interband_ε2_from_800_to_2500_nm": 33}, "structure": {"cell": {"a": 4.315, "c": 10.639}, "sites": [["Pd", "1a", 0, 0, 0], ["Pd", "2c", 0, 0, 0.2547], ["Pd", "2d", "1/3", "2/3", 0.1486], ["Pd", "2d", "1/3", "2/3", 0.4117], ["Cu", "2d", "1/3", "2/3", 0.6799], ["Cu", "2d", "1/3", "2/3", 0.9101], ["Sn", "1b", 0, 0, 0.5]], "relaxed_in": "r²SCAN", "starting_structure": "a calculated one from the Alexandria database"}, "ground_state": {"method": "r²SCAN", "program": "dft", "energy_above_hull_meV_per_atom": 66, "magnetic_order": "none"}, "notes_on_the_results": {"notes": ["The free electrons' plasma energy is 5.22 eV (5.0 across c and 5.6 along c). The plasmon is given for light polarised along c, where the crystal conducts best. That polarisation's ε₁ first rises through zero at 4.87 eV, but with an ε₂ of 5.1 that is too damped to count as a plasmon. That polarisation has no plasmon up to 24 eV.", "For light polarised along c, the ε₂ of the transitions between bands is already over 1 at 0.3 eV, the lowest energy that is looked at, so no onset is given.", "The absorption of a small sphere of it in water has no strong, clear peak between 0.5 and 5 eV, but rises to 69 μm² per μm³ by 5 eV. The sphere's plasmon needs ε₁ near −3.5 and a small ε₂.", "From 4.88 eV to 5.19 eV, ε₁ is negative for one polarisation and positive for another, and that is the widest of several such stretches. But to count as hyperbolic it has to be larger in size than ε₂ in both, and no such range is 0.05 eV wide. Within that stretch it comes nearest at 5.14 eV, where ε is −0.15 + 5.5i across c and 0.15 + 5.6i along c."]}, "run_times": {"this_property": ["r²SCAN single point with independent-particle optics (12 atoms, 400 k-points, 199 bands, k·p interpolation between the k-points): 3.4 min on 4 vCPUs (Intel Xeon)."]}}